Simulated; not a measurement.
{"formula": "LiLaBiH", "space_group": "P4/nmm", "property": "effective masses", "method": {"name": "r²SCAN without spin–orbit coupling or phonons, as the bare bands' conductivity masses, averaged over each edge's carriers at 300 K", "program": "The DFT code and BoltzTraP2 26.3.1", "known_error": "In our tests on two lead chalcogenides, of whose gaps spin–orbit coupling takes much, masses without it were about four times the measured ones or more."}, "notes": ["A carrier's mass is the harmonic mean over directions.", "The distance to the next band is the least at one k-point, among the states within 0.1 eV of the edge.", "The remaining notes are on the crystal's structure and ground state.", "The ground state's two gaps alone don't show whether spin–orbit coupling has inverted the bands.", "Without spin–orbit coupling, the gap in r²SCAN of a compound of Pb, Bi or Po can be far wider than the real one, as it is in PbTe and Bi₂Te₃.", "With spin–orbit coupling a gap in r²SCAN is usually too narrow, unless the bands are inverted, so it needn't be nearer the real one than the gap without."], "caution": "Some of these results are doubtful; see the notes after them.", "structure": {"origin_choice": 2, "cell": {"a": 4.439, "c": 8.567}, "sites": [["Li", "2a", 0.75, 0.25, 0], ["La", "2c", 0.25, 0.25, 0.3679], ["Bi", "2c", 0.25, 0.25, 0.7889], ["H", "2b", 0.75, 0.25, 0.5]], "relaxed_in": "r²SCAN", "starting_structure": "a calculated one from the Alexandria database"}, "values": {"electron_mass_mₑ": 0.48, "electron_masses_by_direction_mₑ": {"in the ab plane": 0.37, "along c": 1.0}, "electron_density_of_states_mass_mₑ": 1.2, "effective_density_of_conduction_states_at_300_K_per_cm3": 3.3e+19, "conduction_bottom_at": "Γ", "distance_to_the_next_conduction_band_eV": 0.31, "hole_mass_mₑ": 0.29, "hole_masses_by_direction_mₑ": {"in the ab plane": 0.53, "along c": 0.16}, "hole_density_of_states_mass_mₑ": 0.34, "effective_density_of_valence_states_at_300_K_per_cm3": 5e+18, "valence_top_at": "Z", "distance_to_the_next_valence_band_eV": 0.34}, "ground_state": {"method": "r²SCAN", "program": "dft", "energy_above_hull_meV_per_atom": 0, "magnetic_order": "none"}, "notes_on_the_results": {"notes": ["Spin–orbit coupling, which is left out, takes much of HSE06's gap, so the real masses may be far from these, and even several times lighter.", "Spin–orbit coupling may invert these bands, which would make these masses false."]}, "run_times": {"this_property": ["r²SCAN single point with band energies (8 atoms, 128 k-points, bands at 40 k-points): 6 s on 4 vCPUs (AMD EPYC).", "r²SCAN single point with band energies, 5 runs (8 atoms, 128 k-points): from 4 s (bands at 249 k-points) to 22 s (bands at 320 k-points) on 16 vCPUs, summing to 44 s.", "BoltzTraP2, band interpolation and Boltzmann transport (8 atoms, 6 bands, 678 irreducible k-points): 18 s on 4 vCPUs (AMD EPYC).", "Together these used 13 vCPU-minutes."]}}